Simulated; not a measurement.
{"formula": "FrGeH3", "space_group": "Pmn2_1", "property": "electric field gradients and quadrupole couplings", "method": {"name": "r²SCAN+rVV10", "program": "dft", "known_error": "In our tests on 74 crystals, 83 quadrupole couplings of various elements lay typically 10% from the measured ones, and within 25% four times in five, though small ones can be far off."}, "notes": ["The gradients are for atoms at rest. Vzz is the tensor's principal value of largest size. A coupling is the size of eQVzz/h, for the isotope's tabulated quadrupole moment Q (Stone, IAEA, INDC(NDS)-0833, 2021). A site's number counts its element's sites in the structure's order.", "We haven't compared a gradient at Fr with measurement, so the known error doesn't cover it.", "Our tests had no ²H.", "The values leave out spin–orbit coupling.", "The remaining notes are on the crystal's structure and ground state.", "Nearly all the compounds of Fr from which the hull is built are copies of like elements' compounds, so a missing competing phase is likelier than usual.", "The gap in r²SCAN+rVV10 is typically 20 to 30% too narrow, by our tests."], "caution": "The crystal's structure or ground state is in some doubt; see the notes after the results.", "structure": {"cell": {"a": 6.584, "b": 4.661, "c": 6.496}, "sites": [["Fr", "2a", 0, 0.0014, 0], ["Ge", "2a", 0, 0.5252, 0.5062], ["H", "2a", 0, 0.1814, 0.5094], ["H", "4b", 0.1742, 0.5305, 0.3335]], "relaxed_in": "r²SCAN+rVV10", "starting_structure": "a guess, made by putting other elements into another crystal's structure, with its cell estimated from like compounds, by learned potentials and a fit to DFT's volumes"}, "values": {"sites": {"Fr": {"Vzz_1e21_V_per_m2": -6.34, "asymmetry": 0.41}, "Ge": {"Vzz_1e21_V_per_m2": -13.8, "asymmetry": 0.02, "Vzz_axis": "at 55° to the line to its nearest atom, an H", "isotope": "73Ge", "quadrupole_coupling_size_MHz": 65.4, "highest_NQR_line_MHz": 10.9}, "H1": {"Vzz_1e21_V_per_m2": 0.97, "asymmetry": 0.07, "isotope": "2H", "quadrupole_coupling_size_MHz": 0.067, "highest_NQR_line_MHz": 0.051}, "H2": {"Vzz_1e21_V_per_m2": 0.97, "asymmetry": 0.07, "isotope": "2H", "quadrupole_coupling_size_MHz": 0.067, "highest_NQR_line_MHz": 0.051}}}, "ground_state": {"method": "r²SCAN+rVV10", "program": "dft", "energy_above_hull_meV_per_atom": 0, "magnetic_order": "none"}, "notes_on_the_results": {"notes": ["Among the atoms of Ge, Vzz lies along 2 different directions.", "By Löwdin's projections, Ge's p orbital along the axis of Vzz holds 1.28 electrons, and the two across it 0.81 each on average. These counts move charge from anions to cations, so they compare only between sites with like neighbours, and to about 0.03 electron. In our tests such counts followed large changes of a gradient, but not always those of about 10%.", "The remaining notes are on the crystal's structure and ground state.", "The crystal's relaxation moved far from the starting structure."]}, "run_times": {"this_property": ["r²SCAN+rVV10 single point with electric field gradients (10 atoms, 200 k-points): 23 s on 4 vCPUs (Intel Xeon).", "r²SCAN+rVV10 single point (10 atoms, 200 k-points): 28 s on 4 vCPUs (Intel Xeon).", "Together these used 3.4 vCPU-minutes."]}}